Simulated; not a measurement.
{"step": "Al(Me-amd)(CH3)* → Al(Me-amd)* + CH3*", "abbreviations": {"Me-amd": "N,N'-dimethylacetamidinate, C4H9N2"}, "face": "Al₃Sc(111)", "about": "Part of a network of reactions for the thermal atomic layer deposition of Al3Sc on itself. The slab was cut from the crystal at rev-vdW-DF2's lattice (a = 4.094 Å), and is 7.3 Å thick, with its lowest 50% of atoms held and Al and Sc outermost. In rev-vdW-DF2 it had the lowest surface energy of 9 endings of 5 low-index faces that aren't polar, each in its smallest cell, at chemical potentials midway between those of the film's equilibria with its two neighbouring solids. In rev-vdW-DF2's tests of this slab with Cl, CO and an adatom, a finer k-mesh than the energies' moved an energy of adsorption by up to 0.03 eV (2.3%), a wider cell (where the site was the same) by 0.04 eV (2.8%), and more held layers by 0.11 eV (7.6%), where the percentages are of those energies' mean size.", "method": "Plane-wave PAW DFT in our DFT code. rev-vdW-DF2 made the structures and vibrations, from starts that learned potentials proposed, and r²SCAN+rVV10, optB88-vdW and RPBE are single points on those structures. optB88-vdW is close kin to rev-vdW-DF2, so their agreement shows little, and RPBE has no dispersion, so it binds large fragments too weakly. A star marks what is adsorbed. Each fragment is alone in its cell on a clean face, where a film that grows is crowded and rough. Energies are electronic, with no zero-point energy unless they say so. The slab is Al48Sc16, with its lowest 32 atoms held, in a cell of 1.16 nm² by 27.5 Å, with a dipole correction. Its k-mesh is 2×2 shifted for structures and 3×3 shifted for energies, which are extrapolated from a Gaussian smearing of 0.2 eV. Each energy had a search for lower electronic states. rev-vdW-DF2's also tested for a magnet, and the other methods have spin only where it found one. Wavenumbers are with the slab held still, so by the reduced mass the stretch of a bond to one of its atoms is too low, by up to about half where that atom is much the lighter. Reactants and products are each at their lowest found, and apart, from runs that aren't among those timed here. Atoms count as bonded within 1.22 times the sum of their covalent radii plus 0.1 Å, and hollows of different stacking aren't told apart.", "search": "The learned potential PET-MAD began 18 scans and 40 guesses with the bonds half made, and refined the lowest, which it also tried at 24 other places. Another learned potential climbed from 32 copies of the lowest tops. DFT tried 4 of the lowest paths, and a lower one may exist. Moves between sites and conformers are taken to be faster than the step. One calculator jumped between all these structures, which is the likely cause of any warning on its trajectory's energy.", "known_errors": ["Against 15 barriers of small molecules on Ru, Rh, Ir and NiAl, derived from measurements (three are those of functionals that match molecular beams, one of them RPBE), the mean absolute error was 0.41 eV (46% of the mean size) in rev-vdW-DF2, 0.50 (55%) in r²SCAN+rVV10, 0.35 (39%) in optB88-vdW and 0.16 (18%) in RPBE. On average rev-vdW-DF2 put the 7 from the gas 0.56 eV (77%) too low, the 5 splittings on the surface 0.29 eV (31%) too low and the 3 recombinations 0.28 eV (22%) too high. In rev-vdW-DF2, 29 differences between them of over 0.2 eV (0.87 on average) were 58% off, and 86% had the right sign. So rev-vdW-DF2 missed our pass mark (0.2 eV and 25%, with differences under 50% off and 85% right in sign). RPBE met it. Trends between faces are barely tested. No measured case had a halogen, a precursor or a large ligand, or was on Mo or a silicide.", "In all 26 whole reactions that were checked against tabulated enthalpies (of metal halides, carbonyls and RuO₄), all four methods put the way from the gaseous precursor to the film too far uphill, by a mean 1.6 to 1.9 eV a molecule (47% to 57% of the mean size). Their spread doesn't show this error, and how it's shared among the steps is unknown.", "A random 162 steps were searched again on PET-MAD alone, about three times as hard and from another seed. In rev-vdW-DF2 its top was over 0.1 eV lower (about 14% of a typical barrier) in 24, and that much higher in 11. Only 10 of the lower ones were converged saddles that lead to the products, and those were at most 0.5 eV lower.", "As a test of the program alone, VASP made r²SCAN+rVV10 single points on the same structures for 1099 steps of smaller fragments without spin. Its barriers differed from our DFT code's by a mean 0.004 eV (0.6% of their mean size), and by at most 0.03."], "outcome": "The top is a saddle that was converged on DFT's forces, with a negative curvature along its mode. DFT relaxations from its two sides gave the structures before and after it. Those could stop at 0.05 eV/Å, so either may be a shelf and no true minimum.", "top_above_the_reactants_eV": {"rev-vdW-DF2": 1.07, "r²SCAN+rVV10": 1.07, "optB88-vdW": 1.12, "RPBE": 0.91, "range": "0.21 eV, 20% of their mean size (0.05 eV without RPBE)"}, "reaction_energy_eV": {"rev-vdW-DF2": 0.39, "r²SCAN+rVV10": 0.25, "optB88-vdW": 0.41, "RPBE": 0.34, "range": "0.16 eV, 46% of their mean size (0.16 eV without RPBE)", "signs": "agree"}, "rates": {"about": "By transition-state theory, at kT/h over the highest in free energy of the top and the two sides, with no tunnelling, diffusion or count of equivalent paths. Where two fragments meet, a constant is per site, and is to be multiplied by both coverages. The adsorbate's atoms vibrate harmonically on a rigid slab, with imaginary modes and those under 50 cm⁻¹ raised to that, which understates the entropy of what is loosely bound.", "°C": [200, 300, 400], "forward": {"rev-vdW-DF2_zero_point_change_to_the_top_eV": -0.03, "rev-vdW-DF2_prefactor_over_the_top_at_300_°C_per_s": "5.7e+12", "log10_rate_constant_per_s": {"rev-vdW-DF2": [1.7, 3.6, 5.0], "r²SCAN+rVV10": [1.7, 3.6, 5.0], "optB88-vdW": [1.1, 3.2, 4.6], "RPBE": [3.4, 5.0, 6.2], "range": [2.3, 1.8, 1.6], "range_without_RPBE": [0.6, 0.4, 0.4]}}, "backward": {"rev-vdW-DF2_zero_point_change_to_the_top_eV": -0.05, "rev-vdW-DF2_prefactor_over_the_top_at_300_°C_per_s": "1.3e+14", "log10_rate_constant_per_s": {"rev-vdW-DF2": [7.4, 8.6, 9.5], "r²SCAN+rVV10": [5.8, 7.3, 8.4], "optB88-vdW": [7.0, 8.3, 9.2], "RPBE": [8.5, 9.6, 10.3], "range": [2.7, 2.3, 1.9], "range_without_RPBE": [1.6, 1.3, 1.1]}}}, "in_rev-vdW-DF2": {"apart": {"Al(Me-amd)(CH3)*": "Al to 2 Al and 1 Sc; N to 1 Sc", "Al(Me-amd)*": "Al to 3 Al and 1 Sc; N to 1 Sc", "CH3*": "C to 1 Al and 1 Sc; H to 1 Sc"}, "along_the_path": {"before": {"eV_against_the_top_on_the_structures_mesh": -1.08, "parting_Al1–C2_Å": 1.97, "bonded": "Al to 2 Al and 1 Sc; N to 1 Sc"}, "top": {"eV_against_the_top_on_the_structures_mesh": 0.0, "parting_Al1–C2_Å": 2.48, "bonded": "Al to 2 Al and 1 Sc; C to 1 Al and 1 Sc; H to 1 Sc"}, "after": {"eV_against_the_top_on_the_structures_mesh": -0.57, "parting_Al1–C2_Å": 5.13, "bonded": "Al to 3 Al; C to 1 Al and 1 Sc; H to 1 Sc"}}, "at_the_top": {"bonds_to_the_slab_Å": {"Al1–Al(s)": [2.64, 2.66], "Al1–Sc(s)": [2.92], "C2–Al(s)": [2.21], "C2–Sc(s)": [2.8], "H3–Sc(s)": [2.25]}, "own_bonds_Å": {"Al1–C2": 2.48, "Al1–N10": 1.94, "C6–N10": 1.45, "Al1–C11": 2.34, "N10–C11": 1.34, "C11–C12": 1.49, "Al1–N16": 1.93, "C11–N16": 1.34, "N16–C17": 1.45}, "bader_charge_e": -0.7, "bader_charges_e": {"Al1": 0.98, "C2": -0.76, "C6": 0.36, "N10": -1.36, "C11": 0.97, "C12": 0.02, "N16": -1.37, "C17": 0.36}, "work_function_eV": {"clean": 4.43, "with_it": 3.02}, "d_band_centre_of_the_bonded_atoms_when_clean_eV": 1.95, "largest_move_of_a_slab_atom_Å": 0.2, "wavenumbers_cm-1": "111i 28 33 42 56 82 101 106 122 124 154 159 197 221 236 255 279 321 327 490 553 579 582 605 654 793 929 1007 1058 1087 1106 1124 1138 1228 1245 1340 1346 1379 1399 1415 1415 1426 1436 1440 1442 1447 1490 1501 2735 2810 2898 2904 2949 2951 2952 2953 2992 3003 3018 3055", "structure_Å": "Al1 0.00 0.00 1.97; C2 1.95 -1.53 1.95; H3 2.48 -2.52 1.97; H4 1.11 -1.80 2.63; H5 2.63 -0.85 2.50; C6 -2.09 -1.56 3.80; H7 -2.03 -2.44 3.14; H8 -3.07 -1.08 3.64; H9 -2.05 -1.92 4.85; N10 -0.98 -0.68 3.50; C11 -0.70 0.45 4.16; C12 -1.41 0.91 5.39; H13 -1.69 0.07 6.03; H14 -2.33 1.44 5.10; H15 -0.79 1.61 5.96; N16 0.24 1.15 3.50; C17 0.75 2.44 3.91; H18 1.26 2.38 4.89; H19 -0.04 3.21 3.96; H20 1.48 2.77 3.16; Sc(s) 0.13 1.90 -0.24; Al(s) -1.44 -0.59 -0.16; Al(s) 1.69 -0.54 -0.01; Sc(s) 2.99 -3.05 -0.15"}}, "run_times": ["a search for a fragment's poses with the learned potential PET-MAD (84 atoms): 1,085 s on 16 vCPUs (AMD EPYC).", "a search for a step's saddles with the learned potential PET-MAD (84 atoms): 1,465 s on 16 vCPUs (AMD EPYC).", "rev-vdW-DF2 search for a saddle and its ends in our DFT code, with the learned potential PET-MAD choosing the steps, 2 runs (84 atoms): 631 to 1,440 s each on 16 vCPUs (AMD EPYC).", "rev-vdW-DF2 relaxation of a slab in our DFT code (64 atoms): 17 s on 16 vCPUs (AMD EPYC).", "rev-vdW-DF2 single point on a slab in our DFT code, with a search for lower electronic states, 3 runs (64 to 84 atoms): 16 to 312 s each on 16 vCPUs (AMD EPYC).", "r²SCAN+rVV10 single point on a slab in our DFT code, with a search for lower electronic states, 2 runs (64 to 84 atoms): 83 to 87 s each on 16 vCPUs (AMD EPYC).", "optB88-vdW single point on a slab in our DFT code, with a search for lower electronic states, 2 runs (64 to 84 atoms): 23 to 60 s each on 16 vCPUs (AMD EPYC).", "RPBE single point on a slab in our DFT code, with a search for lower electronic states, 2 runs (64 to 84 atoms): 19 to 36 s each on 16 vCPUs (AMD EPYC).", "searches for saddles and their ends with a learned potential, and not DFT (84 atoms): 17 s on one shared H100.", "rev-vdW-DF2 force constants of an adsorbate by finite differences in our DFT code, 4 runs (84 atoms): 422 to 544 s each on 16 vCPUs (AMD EPYC)."]}